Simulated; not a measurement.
{"formula": "CaHf(PO4)2", "space_group": "Pnma", "property": "spin–orbit splittings at the band edges", "method": {"name": "r²SCAN with spin–orbit coupling", "program": "dft", "known_error": "In our tests on 11 semiconductors with no atom heavier than tellurium, r²SCAN's split-off energies were typically 5% under the measured ones (in Carrier and Wei, arXiv:cond-mat/0403409), while its gaps are usually too narrow, and its spin splittings have had only one test against measurement (Sakano et al., arXiv:1205.3005)."}, "notes": ["The bands, and so the gap, were made self-consistent with spin–orbit coupling, with no atom moved.", "The crystal has an inversion, which with time reversal keeps every level twofold, so no band's spins are split.", "Coordinates of k are in the reciprocal axes of the conventional cell.", "The remaining notes are on the crystal's structure and ground state.", "The gap in r²SCAN is typically 20 to 30% too narrow, by our tests."], "structure": {"cell": {"a": 6.218, "b": 6.709, "c": 14.532}, "sites": [["Ca", "4c", 0.0549, 0.25, 0.1482], ["Hf", "4c", 0.1762, 0.25, 0.6092], ["P", "4c", 0.0443, 0.25, 0.3843], ["P", "4c", 0.1324, 0.25, 0.8527], ["O", "4c", 0.1716, 0.25, 0.749], ["O", "4c", 0.1846, 0.25, 0.2982], ["O", "4c", 0.2002, 0.25, 0.4676], ["O", "4c", 0.3436, 0.25, 0.9042], ["O", "8d", 0.0167, 0.5769, 0.119], ["O", "8d", 0.108, 0.5683, 0.6126]], "relaxed_in": "r²SCAN", "starting_structure": "a guess, made by putting other elements into another crystal's structure, and relaxing or resizing it with learned potentials"}, "values": {"r²SCAN_gap_without_the_coupling_eV": 5.85, "r²SCAN_gap_with_the_coupling_eV": 5.81, "valence_top_at": "near k = (0.42, 0, 0)", "conduction_bottom_at": "near k = (0, 0.5, 0.37)", "valence_spin_splitting_meV": 0, "valence_spin_splitting_coefficient_α_eV_Å": 0, "conduction_spin_splitting_meV": 0, "conduction_spin_splitting_coefficient_α_eV_Å": 0}, "ground_state": {"method": "r²SCAN", "program": "dft", "energy_above_hull_meV_per_atom": 0, "magnetic_order": "none"}, "notes_on_the_results": {"notes": ["Without the coupling, neither edge is a threefold level that lies clear of the other bands, so no split-off energy is given."]}, "run_times": {"this_property": ["r²SCAN+SOC single point with band energies (48 atoms, 18 k-points, with a search for the band edges over many further k-points): 52 s on 16 vCPUs (AMD EPYC)."]}}